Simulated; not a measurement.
{"formula": "ZrRhAl", "space_group": "P-62m", "property": "optical response and colour of a metal", "method": {"name": "r²SCAN", "program": "dft", "known_error": "In our tests on 21 metals, its reflectance near 633 nm missed the measured one by 4 percentage points in the median, but by 19 to 28 in copper, TiN and AuAl₂, and in an earlier test by 38 in VN."}, "notes": ["The spectrum is that of independent particles, without local fields or spin–orbit coupling. The free electrons' damping isn't calculated, but taken as 0.1 eV. The transitions between bands are smeared by 0.1 eV, and their lifetimes, which would smooth peaks and dips, are left out.", "A reflectance is a flat surface's at normal incidence, and the colour is that of its mirror reflection in daylight. They and ε are means over polarisations. The film is free-standing and has that mean ε, and the sunlight is AM1.5G. The sphere is far smaller than the wavelength, and a value for a range is a mean over photon energy.", "The lowest plasmon is taken as the first energy at which ε₁ rises through zero with an ε₂ under 2, or under 5 if that zero is sharp. The strongest peak of energy loss can lie far higher. Over 8 eV ε₁ often grazes zero, so the plasmon can be many eV wide, and another zero could have counted. Its energy hasn't been tested against measurement."], "structure": {"cell": {"a": 7.155, "c": 3.481}, "sites": [["Zr", "3f", 0.4074, 0, 0], ["Rh", "1a", 0, 0, 0], ["Rh", "2d", "1/3", "2/3", 0.5], ["Al", "3g", 0.7443, 0, 0.5]], "relaxed_in": "r²SCAN", "starting_structure": "a calculated one from the Open Quantum Materials Database"}, "values": {"unscreened_plasma_energy_of_free_electrons_eV": 3.42, "least_unscreened_plasma_energy_over_polarisations_eV": 2.53, "polarisation_of_plasmon_and_onset": "along c", "lowest_plasmon_eV": 16.72, "interband_onset_eV": null, "reflectance_percent": {"450 nm": 51, "550 nm": 58, "633 nm": 55, "650 nm": 55}, "permittivity_at_633_nm": {"ε1": 6.7, "ε2": 27}, "interband_ε2": {"0.5 eV": 76, "0.75 eV": 30, "1 eV": 26, "1.25 eV": 17, "1.5 eV": 21, "2 eV": 27, "3 eV": 17, "5 eV": 9.1}, "colour_CIELAB": {"L*": 80, "a*": -2, "b*": 5, "C*": 5}, "sunlight_absorbed_by_an_opaque_piece_percent": 44, "daylight_through_a_10_nm_film_percent": 17, "width_of_hyperbolic_range_eV": 0.0, "absorption_of_a_small_sphere_in_water_um2_per_um3": {"400 to 700 nm": 12, "700 to 1350 nm": 5.0}, "mean_interband_ε2_from_800_to_2500_nm": 29}, "ground_state": {"method": "r²SCAN", "program": "dft", "energy_above_hull_meV_per_atom": 0, "magnetic_order": "none"}, "notes_on_the_results": {"notes": ["The free electrons' plasma energy is 3.42 eV (2.5 across c and 4.7 along c). The plasmon is given for light polarised along c, where the crystal conducts best. That polarisation's ε₁ first rises through zero at 1.22 eV, but with an ε₂ of 17 that is too damped to count as a plasmon. The lowest zero that is sharp, or has little loss, is the plasmon at 16.72 eV.", "Up to 8 eV, the mean ε₂ of the transitions between bands has a local peak of 28 at 2.1 eV. For light polarised along c, the ε₂ of the transitions between bands is already over 1 at 0.3 eV, the lowest energy that is looked at, so no onset is given. A clear window, in which it stays under 1 just above the plasmon, is looked for only where the plasmon lies under 5 eV.", "Between 0.5 and 5 eV, a small sphere of it in water absorbs with its most prominent peak at 1.21 eV, where its cross-section for each volume is 6.2 μm² per μm³ and ε is −0.32 + 17i for the polarisation that absorbs most. By 5 eV that cross-section has risen further, to 57. The sphere's plasmon needs ε₁ near −3.5 and a small ε₂.", "From 2.32 eV to 3.20 eV, ε₁ is negative for one polarisation and positive for another, and that is the widest of several such stretches. But to count as hyperbolic it has to be larger in size than ε₂ in both, and no such range is 0.05 eV wide. Within that stretch it comes nearest at 2.56 eV, where ε is −4.5 + 19i across c and 4.7 + 15i along c."]}, "run_times": {"this_property": ["r²SCAN single point with independent-particle optics (9 atoms, 468 k-points, 127 bands, k·p interpolation between the k-points): 82 s on 4 vCPUs (AMD EPYC)."]}}